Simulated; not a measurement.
{"formula": "SrB2TeO6", "space_group": "R-3", "property": "relaxed structure and formation energy", "method": {"name": "r²SCAN", "program": "dft", "known_error": "On oxides and halides in our tests, it missed measured formation enthalpies by 0.07 eV per atom and volumes by 1% on average. Its competing phases and elements may have used any of our builds. Put on one zero, their energies agreed within 0.13 meV per atom in nine of ten, but about one magnetic run in fifty ended in another state."}, "notes": ["A learned potential took the relaxation's first steps, and DFT finished it. No distortion of lower symmetry was looked for, except any that an order of spins or orbitals brings, so the crystal may be unstable against one.", "The values with spin–orbit coupling rest on a further run, with no atom moved. All the others leave it out.", "The hull is built from a list of measured and predicted phases of these elements, in the same method. Most of those were relaxed by a learned potential and then loosely by DFT, which in a few left the potential's cell as it was.", "Our list of phases has no other structure of this formula, so none was compared.", "The gap in r²SCAN is typically 20 to 30% too narrow, by our tests.", "With spin–orbit coupling a gap in r²SCAN is usually too narrow, so it needn't be nearer the real one than the gap without."], "structure": {"cell": {"a": 5.049, "c": 17.365}, "sites": [["Sr", "3a", 0, 0, 0], ["B", "6c", 0, 0, 0.2394], ["Te", "3b", 0, 0, 0.5], ["O", "18f", 0.0322, 0.2876, 0.2418]], "relaxed_in": "r²SCAN", "before_relaxation": {"source": "a calculated one from the Open Quantum Materials Database", "space_group": "R-3", "cell": {"a": 5.045, "c": 16.86}, "sites": [["Sr", "3a", 0, 0, 0], ["B", "6c", 0, 0, 0.2402], ["Te", "3b", 0, 0, 0.5], ["O", "18f", 0.0291, 0.2871, 0.2427]]}}, "values": {"formation_energy_eV_per_atom": -2.258, "energy_above_hull_meV_per_atom": 135, "cohesive_energy_eV_per_atom": 5.61, "band_gap_eV": 3.29, "gap_is_direct": true, "least_direct_gap_eV": 3.29, "density_g_per_cm3": 4.33, "volume_Å3_per_atom": 12.78, "magnetic_order": "none", "formation_energy_with_spin_orbit_eV_per_atom": -2.25, "band_gap_with_spin_orbit_eV": 3.18, "least_direct_gap_with_spin_orbit_eV": 3.18, "dimensions_of_bonding": 3, "is_polar": false, "nearest_neighbours_Å": {"B–O": 1.38, "Te–O": 2.18, "Sr–O": 2.53}, "neighbours": {"Sr": "6 O at 2.53 Å [SrO₆ octahedron, angles 85 to 95°]", "B": "3 O at 1.38 Å", "Te": "6 O at 2.18 Å [TeO₆ octahedron]", "O": "1 B at 1.38 Å, 1 Te at 2.18 Å (B–O–Te 125°) and 1 Sr at 2.53 Å"}, "lowest_mixture_of_other_formulas": [{"formula": "SrB4O7", "space_group": "Pmn2_1", "share_of_atoms": 0.6, "formation_energy_eV_per_atom": -2.823, "structure_is_from": "the Materials Project"}, {"formula": "SrTe2O5", "space_group": "P2_1/c", "share_of_atoms": 0.4, "formation_energy_eV_per_atom": -1.747, "structure_is_by_analogy": true}], "energy_above_that_mixture_meV_per_atom": 135}, "notes_on_the_results": {"notes": ["Through its 6 O, Sr shares corners with 6 B and 6 Te. Through its 3 O, B shares corners with 3 Sr and 3 Te. Through its 6 O, Te shares corners with 6 Sr and 6 B.", "The formation energy is relative to fcc Sr (ferromagnetic in r²SCAN, unlike the real metal; the moments lower that metal by about 8 meV per Sr atom), α-rhombohedral B, trigonal Te and O₂ molecules.", "No moments survive from a start with parallel spins.", "The band gap is direct, at the zone-boundary point k = (0.5, 0, 0.5). Here k is in the reciprocal axes of the conventional cell."]}, "run_times": {"relaxation_and_ground_state": ["The learned potential PET-MAD, first guess at the structure, which DFT may not use (10 atoms): 14 s on 4 vCPUs (AMD EPYC).", "r²SCAN single point, 3 runs (10 atoms): from 6 s (4×4×4 k-mesh) to 10 s (320 k-points) on 4 vCPUs (AMD EPYC), summing to 24 s.", "r²SCAN relaxation (10 atoms, 81 k-points, 7 steps): 10 s on 4 vCPUs (AMD EPYC).", "r²SCAN single point with band energies, 2 runs (10 atoms, 81 k-points): 8 s (bands at 24 k-points) and 13 s (bands at 92 k-points) on 4 vCPUs (AMD EPYC).", "r²SCAN+SOC single point with band energies (10 atoms, 4×4×4 k-mesh, bands at 9 k-points): 10 s on 4 vCPUs (AMD EPYC).", "r²SCAN+SOC single point with band energies (10 atoms, 4×4×4 k-mesh, with a search for the band edges over many further k-points): 9 s on 16 vCPUs (AMD EPYC).", "Together these used 7.7 vCPU-minutes."]}}